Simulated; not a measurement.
{"formula": "La3Ga5ZrO14", "space_group": "P321", "property": "band gap", "method": {"name": "HSE06, without phonons or spin–orbit coupling, but for the values that name the coupling", "program": "dft"}, "notes": ["HSE06's band edges were sought on its k-mesh, at points where the ground state's bands lie at or near their edges, and where its own levels pointed to a narrower gap. So a place that symmetry doesn't fix is usually taken from those bands, and is only rough.", "Coordinates of k are in the reciprocal axes of the conventional cell."], "values": {"band_gap_eV": 5.59, "gap_type": "indirect", "valence_top_at": "near k = (0, 0, 0.44)", "conduction_bottom_at": "Γ", "least_direct_gap_eV": 5.64, "least_direct_gap_at": "Γ", "band_gap_with_spin_orbit_eV": 5.58}, "structure": {"cell": {"a": 8.301, "c": 5.168}, "sites": [["La", "3e", 0.4267, 0, 0], ["Ga", "2d", "1/3", "2/3", 0.469], ["Ga", "3f", 0.7529, 0, 0.5], ["Zr", "1a", 0, 0, 0], ["O", "2d", "1/3", "2/3", 0.818], ["O", "6g", 0.083, 0.2295, 0.7551], ["O", "6g", 0.1467, 0.6875, 0.3032]], "relaxed_in": "r²SCAN", "starting_structure": "a calculated one from the Materials Project"}, "ground_state": {"method": "r²SCAN", "program": "dft", "energy_above_hull_meV_per_atom": 4, "band_gap_eV": 4.52, "magnetic_order": "none"}, "notes_on_the_results": {"notes": ["The gap with spin–orbit coupling is HSE06's, less the 0.01 eV that the coupling takes from the gap in r²SCAN on this structure."], "on_the_method": {"known_error": "In our tests on crystals other than halides to which it gave 4 to 6 eV, HSE06 missed 14 measured band gaps by 0.4 eV on average, nearly always too narrow, and 28 edges of absorption by as much, either way."}}, "run_times": {"this_property": ["HSE06 single point with band energies (23 atoms, 36 k-points, bands at 4 k-points): 78 s on 16 vCPUs (AMD EPYC).", "r²SCAN+SOC single point with band energies (23 atoms, 36 k-points, with a search for the band edges over many further k-points): 64 s on 16 vCPUs (AMD EPYC).", "Together these used 38 vCPU-minutes.", "Of these, the runs added for a study of the band edges with spin–orbit coupling (methods run: r²SCAN+SOC) used 17 vCPU-minutes.", "A calculation may also rest on runs that weren't added for it."]}}